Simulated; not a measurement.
{"formula": "Mg2Ni3P", "space_group": "R-3m", "property": "surface energy and work function", "of": {"face": "(1 0 -1 1)", "terminations": ["half a plane of Mg, with Ni at 0.50 Å beneath it as cut", "half a plane of Mg, with Ni2P at 1.49 Å beneath it as cut"]}, "method": {"name": "r²SCAN on a slab", "program": "dft", "known_error": "In our r²SCAN tests, work functions were 0.2 eV too low on average and up to 0.7 (37 faces of 16 crystals), and five elements' mean surface energies within 21% of measurement; compounds' are untested."}, "notes": ["The slab has no spin, so any moment that Ni would take up at the face is left out.", "The surface stress is rough: in our test on one face of a metal, it went from 0.8 to 1.9 N/m with the mesh and the thickness.", "The cut leaves half of one plane on each side, and a face that ends in a whole plane can have very different values.", "The cut breaks 34.1 Mg–Ni (2.65 to 2.81 Å), 13.1 Mg–P (2.88 Å), 10.5 Mg–Mg (2.71 to 2.98 Å), 10.5 Ni–Ni (2.47 Å) and 5.2 Ni–P (2.29 Å) bonds per nm², for the two new faces together.", "The slab's two sides differ, so its energy and stress are their means, and any pair of numbers is in the order of the terminations.", "The slab is bare and stoichiometric. A learned potential (PET-OMat) chose its cut and starting positions, from which r²SCAN relaxed it, with its middle held. A reconstruction may have been missed, and no other thickness was tried."], "values": {"mean_surface_energy_J_per_m2": 1.65, "work_function_eV": [4.04, 3.42], "mean_tensile_surface_stress_averaged_over_directions_N_per_m": 1.9, "outer_atoms_move_out_from_slab_middle_A": [{"Mg": 0.06}, {"Mg": -0.15}]}, "structure": {"cell": {"a": 4.93, "c": 10.776}, "sites": [["Mg", "6c", 0, 0, 0.3742], ["Ni", "9d", 0.5, 0, 0.5], ["P", "3a", 0, 0, 0]], "relaxed_in": "r²SCAN", "starting_structure": "a calculated one from the Materials Project", "slab": {"atoms": 48, "thickness_A": 15.9, "surface_cell": {"a": 4.58, "b": 8.34, "gamma": 95.0}}}, "ground_state": {"method": "r²SCAN", "program": "dft", "energy_above_hull_meV_per_atom": 0, "magnetic_order": "none"}, "notes_on_the_results": {"notes": ["Another cut of this face gives 1.55 J/m², as the mean of its two sides."]}, "run_times": {"this_property": ["The learned potential PET-OMat, first guess at the structure, which DFT may not use (6 atoms): 13 s on 4 vCPUs (AMD EPYC).", "The learned potential PET-OMat, screening and relaxations of candidate slabs, 3 runs (at most 112 atoms): from 33 s (1 face) to 2.2 min (12 faces) on 16 vCPUs (Intel Xeon), summing to 3.4 min.", "r²SCAN relaxation in a fixed cell, 6 runs (cell with vacuum): from 19 s (24 atoms, 64 k-points, 5 steps) to 2.6 min (48 atoms, 40 k-points, 5 steps) on 16 vCPUs (AMD EPYC), summing to 7.7 min.", "r²SCAN single point, 9 runs: from 25 s (24 atoms, 121 k-points, cell with vacuum) to 2.9 min (60 atoms, 72 k-points, cell with vacuum) on 16 vCPUs (AMD EPYC), summing to 12 min.", "r²SCAN single point, 3 runs (6 atoms): from 42 s (2,299 k-points) to 95 s (2,640 k-points) on 4 vCPUs (AMD EPYC), summing to 3.2 min.", "Together these used 6.4 vCPU-hours.", "These runs were for 6 cuts of its faces together."]}}